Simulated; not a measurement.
{"formula": "RbFeCl4", "space_group": "Pnma", "property": "electronic permittivity and Born charges", "method": {"name": "HSE06 perturbation theory, with the ions held, on the structure from r²SCAN+U+rVV10 (U = 2.5 eV on Fe), in its magnetic order", "program": "dft", "known_error": "In our tests of HSE06 on 15 magnetic insulators, beside four in which it gave no value or didn't finish, the electronic permittivity was typically 6% from the measured one, and no crystal's mean error was much over 10%, except in two compounds of Eu, whose values were 20 and 51% too high."}, "notes": ["The indices and the reflectance, at normal incidence, hold well below the gap and above the vibrations, and the polarisability is by Clausius and Mossotti's relation. A single permittivity is a mean over directions, and the single index and the reflectance follow from the mean electronic permittivity. The principal indices are listed lowest first, and the birefringence is their spread.", "Tensors have x along a and y in the plane of a and b, and a Born tensor is that of the atom at its site's listed position, with a row for each direction of the field. An element's sites are numbered in the structure's order.", "The remaining notes are on the crystal's structure and ground state.", "In our tests on five chlorides and bromides, the gap in r²SCAN with a U was up to 1.5 eV too narrow.", "r²SCAN+U+rVV10 can choose the wrong magnetic order, or give one to a crystal that really has none."], "caution": "Some of these results are doubtful; see the notes after them.", "values": {"electronic_permittivity": 2.74, "refractive_index": 1.66, "principal_refractive_indices": [1.653, 1.655, 1.661], "birefringence": 0.009, "reflectance_below_the_gap": 0.061, "electronic_polarisability_Å3_per_formula_unit": 15.7, "electronic_permittivity_tensor": [[2.74, 0, 0], [0, 2.76, 0], [0, 0, 2.73]], "born_charges_e": [{"site": "Rb", "mean": 1.32, "tensor": [[1.39, 0, -0.14], [0, 1.3, 0], [-0.15, 0, 1.26]]}, {"site": "Fe", "mean": 2.37, "tensor": [[2.37, 0, 0.13], [0, 2.44, 0], [-0.06, 0, 2.31]]}, {"site": "Cl1", "mean": -0.9, "tensor": [[-1.21, 0, 0.47], [0, -0.54, 0], [0.58, 0, -0.93]]}, {"site": "Cl2", "mean": -0.91, "tensor": [[-1.37, 0, 0.64], [0, -0.49, 0], [0.6, 0, -0.87]]}, {"site": "Cl3", "mean": -0.94, "tensor": [[-0.59, 0, -0.04], [-0.01, -1.36, 0.57], [0.01, 0.54, -0.88]]}]}, "structure": {"cell": {"a": 10.958, "b": 7.025, "c": 9.267}, "sites": [["Rb", "4c", 0.1848, 0.25, 0.1882], ["Fe", "4c", 0.0682, 0.25, 0.6886], ["Cl", "4c", 0.2364, 0.25, 0.5585], ["Cl", "4c", 0.4005, 0.25, 0.9421], ["Cl", "8d", 0.0739, -0.0021, 0.8303]], "relaxed_in": "r²SCAN+U+rVV10 (U = 2.5 eV on Fe)", "starting_structure": "a measured one from the Crystallography Open Database"}, "ground_state": {"method": "r²SCAN+U+rVV10", "program": "dft", "energy_above_hull_meV_per_atom": 0, "magnetic_order": "antiferromagnetic"}, "notes_on_the_results": {"notes": ["The structure's stability wasn't tested in HSE06. In r²SCAN+U+rVV10 a vibration at Γ is imaginary, at 24i cm⁻¹.", "The remaining notes are on the crystal's structure and ground state.", "An atom of Fe has a shortest bond of 2.20 Å, against 2.04 in the starting structure."]}, "run_times": {"this_property": ["HSE06 single point (24 atoms, 8 k-points, spin-polarised): 72 s on 16 vCPUs (AMD EPYC).", "HSE06 DFPT permittivity and Born charges with their ground state (24 atoms, 8 k-points, further k-points of its own for the field's response, spin-polarised): 8.5 min on 32 vCPUs (AMD EPYC).", "Together these used 4.8 vCPU-hours."]}}